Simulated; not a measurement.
{"formula": "GaSe", "space_group": "P-6m2", "property": "point defect", "of": {"defect": "I on Se's site", "site": ["Se", "2g", 0, 0, 0.3523]}, "method": {"name": "r²SCAN+rVV10 supercell at one k-point, searched from several starting structures in PBEsol, corrected for its size, and set against HSE06's band edges", "program": "VASP 6.6.1, with our DFT code for the band edges and the permittivity, and pydefect 0.10.1 for the correction", "known_error": "Twenty donors' levels were 0.15 eV from measured ones on average, but the seven deeper than 0.1 eV were 0.4 off and the worst 1.4; formation energies were 0.5 eV off for Schottky and Frenkel pairs, nearly all in halides, and a like calculation of neutral oxygen vacancies was 0.8 eV off."}, "notes": ["Charges from +1 to −1 were calculated, in a supercell of 56 atoms whose images lie 9.9 Å apart. There, at one mean-value k-point, away from Γ, VASP relaxed ten defect structures with PBEsol, and then, with r²SCAN+rVV10, the best at each charge that the defect held. A relaxation stops, often at its first step in the second functional, once it is predicted to gain under 4 meV more in the first or 8 meV in the second, and that gain is counted. One that runs out of steps may have up to 50 meV left. The size correction (after Kumagai and Oba) uses a static permittivity taken as 6.1 to 10.4 by axis. In our DFT code's perturbation theory with r²SCAN a polar vibration is too near zero in frequency to fix the permittivity, and that vibration is taken as real and very soft. Of two sites it is on the one that is lowest at a charge of +1, by 0.01 eV in PBEsol. Its other charges were started only there, and on another site its levels may differ.", "I₂ is taken as no richer than at 1000 K and 1 bar, and all else is at 0 K.", "The remaining notes are on the crystal's structure and ground state.", "The gap in r²SCAN+rVV10 is typically 20 to 30% too narrow, by our tests."], "caution": "Some of these results are doubtful; see the notes after them.", "structure": {"cell": {"a": 3.755, "c": 16.06}, "sites": [["Ga", "2g", 0, 0, 0.0757], ["Ga", "2h", "1/3", "2/3", 0.4243], ["Se", "2g", 0, 0, 0.3523], ["Se", "2i", "2/3", "1/3", 0.1478]], "relaxed_in": "r²SCAN+rVV10", "starting_structure": "a measured one from the Crystallography Open Database"}, "values": {"host_band_gap_eV": 1.84, "stable_charges": [1, 0, -1], "transition_levels": [{"charges": "+1/0", "above_valence_band_eV": 1.27, "below_conduction_band_eV": 0.58}, {"charges": "0/-1", "above_valence_band_eV": 1.31, "below_conduction_band_eV": 0.53}], "formation_energy_with_fermi_level_at_valence_band_top_eV": {"+1": 0.5, "0": 1.76, "-1": 3.08}, "formation_energy_with_fermi_level_in_mid_gap_eV": 1.42, "growth_for_these_energies": {"favours_the_defect": "most", "chemical_potentials_from_elements_at_0_K_eV": {"I": -1.06, "Se": -1.35}, "in_equilibrium_with": ["elemental Ga", "I₂ gas at 1000 K and 1 bar"]}, "unpaired_electrons": {"+1": 0, "0": 1, "-1": 0}, "capture_of_a_carrier": {"charge_before": 0, "captures": "hole", "zero_phonon_line_eV": 1.27, "relaxation_energy_eV": 0.71, "mean_phonon_energy_meV": 15, "huang_rhys_factor": 47.5, "classical_barrier_to_nonradiative_capture_eV": 0.11, "emission_peak_if_radiative_eV": 0.56, "emission_width_at_300_K_eV": 0.46}}, "ground_state": {"method": "r²SCAN+rVV10", "program": "our DFT code", "energy_above_hull_meV_per_atom": 0, "magnetic_order": "none"}, "notes_on_the_results": {"notes": ["Aligned by the mean electrostatic potential, HSE06's valence-band top lies 0.18 eV below r²SCAN+rVV10's, and its conduction-band bottom 0.26 eV above r²SCAN+rVV10's, whose gap is 1.40 eV with the supercell's settings. Unless it is said below, a deep level stays put while those edges move, so its depth changes by that edge's shift.", "At a charge of +1, it has 3 Ga at 2.75 Å, where Se had 3 Ga at 2.46 Å. At a charge of 0, with one unpaired electron and 30% of the atoms' spin on one Ga, it has 2 Ga at 2.68 Å, where Se had 3 Ga at 2.46 Å (of which 1 Ga is now 3.41 Å away), and one Ga atom has moved 1.0 Å away from the defect's site. At a charge of −1, it has 2 Ga at 2.67 Å, where Se had 3 Ga at 2.46 Å (of which 1 Ga is now 3.82 Å away), and one Ga atom has moved 1.4 Å away from the defect's site.", "At a charge of 0 the defect can capture a hole from the valence-band top, which frees 1.27 eV. The atoms then move, by 6.3 amu^½ Å in mass-weighted distance, and give 0.71 eV to phonons, so the emission peaks at 0.56 eV. Of that relaxation, 0.05 eV is the correction for the cell's size, mostly for the ions' polarisation beyond it. The motion and its forces are only those within the cell. By the forces that set off that motion, the phonons' mean energy is 15 meV, and so the Huang–Rhys factor is 47. That makes the band 0.24 eV wide at half its height in the cold, and 0.46 eV at 300 K. The two states' parabolas cross 0.11 eV up, which is the classical barrier to capture without light. Any error in HSE06's gap passes into these energies. Stiff modes rule the phonons' mean energy, so the Huang–Rhys factor is a lower bound. In our tests in GaN, this method's emission peaks were 0.15 to 0.9 eV too low.", "The charge 0 is stable by only 0.02 eV, which is within this method's error, so it may not be stable at all. Only the nearest neighbours are listed, so longer bonds may be left out."]}, "run_times": {"this_property": ["Our DFT code, r²SCAN single point, 2 runs (8 atoms): 8 s (72 k-points) and 13 s (300 k-points) on 4 vCPUs (AMD EPYC).", "Our DFT code, r²SCAN single point with band energies, 3 runs (8 atoms): from 9 s (128 k-points, bands at 4 k-points) to 17 s (72 k-points, bands at 56 k-points) on 4 vCPUs (AMD EPYC), summing to 36 s.", "Our DFT code, HSE06 single point with band energies (8 atoms, 98 k-points, bands at 3 k-points): 63 s on 16 vCPUs (AMD EPYC).", "Our DFT code, r²SCAN DFPT Γ-point phonons, permittivity and Born charges with their ground state (8 atoms, 128 k-points, 432-point k-mesh for the density and further k-points of its own for the field's response): 59 s on 16 vCPUs (AMD EPYC).", "pydefect, finite-size charge corrections, 11 runs: 2 s each on 4 vCPUs (Intel Xeon), summing to 22 s.", "Its runs, timed or not, include those on the perfect crystal, and any on an element, but not those behind its hull of competing phases."]}}